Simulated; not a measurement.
{"formula": "PdPuOTe2", "space_group": "P4/nmm", "property": "electric field gradients and quadrupole couplings", "method": {"name": "r²SCAN", "program": "dft", "known_error": "In our tests on 74 crystals, none a known magnet or with a U, 83 quadrupole couplings lay typically 10% from the measured ones, but small ones can be far off, and in four salts with nearly degenerate d orbitals Fe's Mössbauer splittings were mostly 1.6 to 3 times too large."}, "notes": ["The gradients are for atoms at rest. Vzz is the tensor's principal value of largest size. A coupling is the size of eQVzz/h, for the isotope's tabulated quadrupole moment Q (Stone, IAEA, INDC(NDS)-0833, 2021). A site's number counts its element's sites in the structure's order.", "Spin–orbit coupling is left out, which can move the gradients at and beside Pu and Te. In our tests it moved some heavy elements' by next to nothing, and Bi's in Bi₂Se₃ by over half.", "The gradients are those of the magnetic state, whose order, uneven filling of the orbitals or slight distortion can give a site a gradient or an asymmetry that the structure's symmetry forbids. Where it makes a site's atoms differ, the largest is given. An NQR line leaves out the hyperfine field of that order, which would split it.", "The remaining notes are on the crystal's structure and ground state.", "A partly filled 5f shell has several states in r²SCAN, and a calculation can end in one that is up to 0.1 eV per atom above the lowest, with another gap and another ranking of the magnetic orders. In our tests, r²SCAN's volumes for metals with moments on plutonium ran from 6% too small to 10% too large.", "The ground state's moments on plutonium are the spins alone, without the orbital moments that spin–orbit coupling brings. The real moments on plutonium, and their order, may be quite different, and in many such metals they vanish.", "DFT can miss strong correlation in the 5f bands of plutonium, so the real states at the Fermi level may be quite different.", "r²SCAN can give a metal moments that are too large, or that the real one lacks, and can choose the wrong order."], "caution": "Some of these results are doubtful; see the notes after them.", "structure": {"origin_choice": 2, "cell": {"a": 3.961, "c": 14.153}, "sites": [["Pd", "2c", 0.25, 0.25, 0.3972], ["Pu", "2c", 0.25, 0.25, 0.9131], ["O", "2a", 0.75, 0.25, 0], ["Te", "2c", 0.25, 0.25, 0.2076], ["Te", "2c", 0.25, 0.25, 0.5839]], "relaxed_in": "r²SCAN", "starting_structure": "a calculated one from the Alexandria database"}, "values": {"sites": {"Pd": {"Vzz_1e21_V_per_m2": null}, "Pu": {"Vzz_1e21_V_per_m2": null}, "O": {"Vzz_1e21_V_per_m2": -0.24, "asymmetry": 0.7, "Vzz_axis": "towards a neighbouring Pu", "isotope": "17O", "quadrupole_coupling_size_MHz": 0.146, "highest_NQR_line_MHz": 0.041}, "Te1": {"Vzz_1e21_V_per_m2": 13.7, "asymmetry": 0.02}, "Te2": {"Vzz_1e21_V_per_m2": -9.19, "asymmetry": 0.08}}}, "ground_state": {"method": "r²SCAN", "program": "dft", "energy_above_hull_meV_per_atom": 3, "magnetic_order": "ferromagnetic", "kind_of_order_is_decided_in_this_method": false}, "notes_on_the_results": {"notes": ["In 10²¹ V/m², Vzz comes out as −3.5 (asymmetry 0.01) at Pd. That isn't given as a value, since it's what is left of large parts that cancel, on which our codes have disagreed.", "In 10²¹ V/m², Vzz comes out as +21.6 (asymmetry 0.14) at Pu. That isn't given as a value, since the f shell may be partly filled, and this calculation can't be relied on for which of its orbitals are filled.", "By Löwdin's projections, O's p orbital along the axis of Vzz holds 1.61 electrons, and the two across it 1.61 each on average. These counts move charge from anions to cations, so they compare only between sites with like neighbours, and to about 0.03 electron. In our tests an imbalance of under 0.2 electron followed the gradient poorly.", "At Te1 and Te2, a coarser mesh of k-points may change the gradient by up to a quarter, or by 0.04 × 10²¹ V/m² where it is small.", "The remaining notes are on the crystal's structure and ground state.", "The magnetic order is undecided, since an order that lay near or below parallel spins in rougher runs has no final run on this structure.", "A distortion to a lower symmetry shifts atoms by up to 0.05 Å, which is averaged out in the structure that is given."]}, "run_times": {"this_property": ["r²SCAN single point with electric field gradients, 2 runs (20 atoms, spin-polarised): 4.9 min (200 k-points) and 7.2 min (432 k-points) on 16 vCPUs (Intel Xeon).", "r²SCAN single point (20 atoms, 200 k-points, spin-polarised): 6.5 min on 16 vCPUs (Intel Xeon).", "Together these used 5.0 vCPU-hours."]}}